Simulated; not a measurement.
{"formula": "FeV(PO4)2F2", "space_group": "P-1", "property": "refractive index and optical absorption", "method": {"name": "r²SCAN+U by independent particles, moved to HSE06's gap, without excitons, local fields, phonons or spin–orbit coupling", "program": "dft", "known_error": "We have no test on magnets, and in our tests on 54 other crystals with direct gaps over 1.2 eV, it missed the refractive index measured below the gap by 3% on average."}, "notes": ["In a magnet one shift for all transitions is crude, and those within an ion's own shell, which colour many such crystals, are missing.", "The onsets share the error of HSE06's gap. In our tests on 44 magnetic insulators of 3d metals, HSE06 missed the measured gap, mostly an edge of absorption, by 0.7 eV on average, and was usually too wide.", "The remaining notes are on the crystal's structure and ground state.", "In our tests on oxides, the gap in r²SCAN with a U missed measured ones by 0.5 eV on average, and was about as often too wide as too narrow.", "r²SCAN+U can choose the wrong magnetic order, or give one to a crystal that really has none."], "structure": {"cell": {"a": 4.977, "b": 5.143, "c": 7.241, "alpha": 69.37, "beta": 70.36, "gamma": 87.84}, "sites": [["Fe", "1a", 0, 0, 0], ["V", "1h", 0.5, 0.5, 0.5], ["P", "2i", 0.1336, 0.3692, 0.2484], ["O", "2i", 0.1387, 0.1248, 0.1794], ["O", "2i", 0.1633, 0.6486, 0.5766], ["O", "2i", 0.1843, 0.6525, 0.0759], ["O", "2i", 0.3612, 0.3373, 0.3566], ["F", "2i", 0.3587, 0.1873, 0.7445]], "relaxed_in": "r²SCAN+U (U = 2.5 eV on Fe and 1 eV on V)", "starting_structure": "a calculated one from the Alexandria database"}, "values": {"refractive_index_at_long_wavelengths": 2.12, "electronic_permittivity": 4.51, "refractive_index_at_589_nm": 2.38, "refractive_index_at_589_nm_by_polarisation": {"at 42° from b": 1.97, "at 29° from c": 2.48, "at 5° from a": 2.63}, "birefringence_at_long_wavelengths": 0.403, "birefringence_at_589_nm": 0.66, "abbe_number": null, "onset_of_direct_absorption_at_1_per_μm_eV": 2.58, "onset_above_band_gap_eV": 0.06, "onset_of_direct_absorption_at_10_per_μm_eV": 2.71, "direct_absorption_at_589_nm_per_μm": 0, "efficiency_of_an_ideal_solar_cell_0.5_μm_thick_by_direct_absorption_percent": 10.5}, "ground_state": {"method": "r²SCAN+U", "program": "dft", "energy_above_hull_meV_per_atom": 41, "magnetic_order": "antiferromagnetic"}, "notes_on_the_results": {"notes": ["Every transition is moved up by 0.94 eV, which makes the least direct gap 2.58 eV, as in HSE06. The band gap in HSE06 is 2.53 eV, and without phonons nothing is absorbed between the two.", "The transition across r²SCAN+U's least direct gap is weak: its Kane energy 2|p|²/m is 0.16 eV, as a mean over polarisations. No transition at that point up to 3.0 eV higher has a mean Kane energy of 1 eV.", "Some polarisation reaches 1 per μm at 2.58 eV, and at 2.74 eV all of them do, a spread of 0.15 eV. The first polarisation lies at 33° from a and the last at 50° from b, 90° apart.", "Up to 10 eV, the mean ε₂, smoothed by 0.1 eV, has peaks of 6.4 at 3.3 eV, 3.6 at 4.4 eV, 2.0 at 7.5 eV and 1.3 at 9.0 eV.", "The mean index rises by 0.4410 from 656 to 486 nm, for an Abbe number of 3.1, which doesn't count, since the crystal absorbs at or near those wavelengths.", "Sunlight (AM1.5G) offers 5.9 mA/cm² above the band gap of 2.53 eV, of which a film 500 nm thick on a mirror, with no reflection at its front, absorbs 5.2 by direct transitions. With only the radiative loss of a perfect absorber with that gap, a film's efficiency would be 10.5%."]}, "run_times": {"this_property": ["HSE06 single point with band energies (28 atoms, 3×3×3 k-mesh, bands at 7 k-points, spin-polarised): 53 s on 16 vCPUs (AMD EPYC).", "r²SCAN+U single point with independent-particle optics (28 atoms, 120 k-points, 60-point k-mesh for the optics, 196 bands, k·p interpolation between the k-points, spin-polarised): 1.7 min on 16 vCPUs (AMD EPYC).", "r²SCAN+U single point with independent-particle optics (28 atoms, 120 k-points, 1 k-point for the optics, 58 empty bands, spin-polarised): 47 s on 16 vCPUs (AMD EPYC).", "Together these used 54 vCPU-minutes."]}}